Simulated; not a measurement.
{"material": "amorphous SiO₂/largely crystalline HfO₂ with an oxide layer of Ga, at 3.6×10¹⁴ cations/cm²", "family": "thinner and thicker dipole layers between amorphous silica and largely crystalline hafnia", "design": {"dopant": "Ga", "codopant": null, "share": 50, "cations": 4}, "added_cations_1e14_per_cm2": {"Ga": 3.63}, "method": "Learned potentials made this structure. NEP89 quenched the two films, and PET-MAD relaxed them, and then, with every mass set to 25 u, melted the middle of the stack at 5000 K, held it at 3200 K for 4.5 ps, cooled it to 1400 K in 9 ps and then to 100 K, and relaxed it. r²SCAN at 500 eV (PAW, Γ point, dipole correction) then relaxed it for up to 12 steps, towards 0.12 eV/Å. Atoms tagged 0 stayed where the potentials put them, and those tagged 2 moved as one body. The undoped stacks' and crystalline oxides' values were calculated beforehand in the DFT code, with the same PAW files. A threshold shift is the vacuum step of a blank, which is the same stack with a layer of HfO₂, less this stack's. The blank's layer has as many cations as this one. What HSE06 adds to the blank is taken from a blank with eight. No cell was tested for whether bonds still join the silica to the hafnia.", "check_against_measurements": "At this dose the method failed its check. With La, Al and Y, mean shifts from the blank were 0.165 V off, where predicting no shift gives 0.166, though the three came out in the measured order. From the stack with no layer, which wasn't the check's zero, they were 0.05 V off. The measured values were interpolated or scaled from other doses, and the other elements and quantities are unchecked at this one. No measured shift was compared for Ga.", "limits": "There is no silicon channel, gate metal or fixed charge, and the layer was put at the interface by hand. The potentials have no explicit long-range electrostatics. PET-MAD's energies favour large dipoles more than r²SCAN's do, so it probably exaggerates differences between layers. The slab's free faces can set its gap. The melt's height is fixed by an assumed volume for each oxide, which the added thickness mostly repeats.", "note": "This is one small glass. Its step scatters from glass to glass by 0.6 to 1.2 V, depending on the layer, so only the mean of many is a prediction. A state's shares are as the DFT code divides it among the atoms, and another division would give other shares.", "zero_of_the_shifts": "The blank only adds HfO₂ to HfO₂, which should shift nothing, yet its vacuum step lies 0.21 ± 0.05 V from that of the stack with no layer, for an unknown cause. So the zero of these shifts is unsure by about that much, and those from the blank were mostly more negative than the measured ones.", "threshold_shift_of_all_cells_V": {"mean": 0.1, "standard_error": 0.074, "cells": 126, "mean_from_the_stack_with_no_layer": 0.311}, "r2SCAN": {"vacuum_step_hafnia_less_silica_eV": 0.174, "slab_gap_eV": 3.576, "highest_filled_state_shares": {"O": 0.95, "Si": 0.0, "Hf": 0.05, "Ga": 0.0}, "lowest_empty_state_shares": {"O": 0.6, "Si": 0.39, "Hf": 0.0, "Ga": 0.0}, "threshold_shift_V": -1.503, "largest_force_left_eV_per_angstrom": 0.058, "dopants": {"Ga": {"effective_coordination_number": 3.9, "oxygen_bond_angstrom": 1.841, "share_of_its_oxygens_on_Si": 0.62, "share_of_its_oxygens_on_Hf": 0.46}}, "Si_O_Si_bridges": 40, "oxygens_on_one_Si": 15, "O_O_bonds": 0}, "structure_from_the_learned_potentials": {"cell_angstrom": [10.5, 10.5, 27.0], "elements": "O Si O O Si O O O Si O O O Si Si O O Si O O Si Si Si O O O O O O O Si Si O O Si O Si Si O Si O O O O O O O Si O O Si O Si O Si O Si O O O Si O O O Si O O Si Si O O O O O O Hf O O Hf O Hf O Hf O O Hf O O O O O O Hf O O Hf Hf O O Hf O Hf O O O O O O Hf Hf Hf O Hf O Hf Hf O Hf O O O O Hf O O O Hf Hf O O Hf O O O Hf O O Hf O O O Hf O O O O Ga O O Ga Ga O O O Ga", "tags": "1110100111100111100000000110110111001101000010001111101001101001000010112221222212112121221121211111221121111122211211221122122112221211122212211111111111", "positions_angstrom": [[3.119, 6.738, 11.917], [9.418, 0.604, 14.501], [6.005, 6.207, 8.868], [5.727, 4.44, 7.094], [3.236, 7.643, 16.128], [9.86, 3.636, 5.695], [4.069, 10.345, 7.433], [7.978, 8.293, 12.573], [2.092, 1.722, 10.679], [6.972, 3.929, 9.481], [8.946, 0.106, 12.97], [3.89, 1.062, 5.091], [5.192, 7.603, 5.879], [6.095, 0.999, 10.776], [0.66, 5.348, 9.939], [3.2, 5.763, 8.897], [1.655, 6.284, 9.089], [2.062, 2.992, 5.444], [9.553, 6.292, 5.853], [6.739, 4.906, 8.252], [4.602, 10.347, 5.888], [10.162, 10.208, 6.321], [0.714, 2.523, 7.631], [4.682, 3.587, 5.007], [3.867, 2.398, 7.349], [9.293, 2.203, 14.448], [1.808, 0.943, 12.029], [0.279, 1.008, 5.523], [8.808, 2.078, 8.914], [8.863, 8.994, 8.941], [3.622, 2.554, 5.73], [1.786, 7.723, 9.883], [4.811, 0.988, 11.746], [8.265, 9.649, 11.844], [6.201, 0.14, 6.056], [4.479, 6.776, 8.722], [3.097, 7.978, 10.879], [0.6, 1.562, 10.008], [4.22, 1.172, 8.375], [3.054, 1.113, 9.497], [7.399, 4.626, 5.119], [4.439, 8.884, 5.181], [8.222, 4.952, 7.566], [5.248, 6.187, 5.084], [5.624, 1.192, 9.206], [1.017, 6.368, 7.56], [5.783, 4.693, 5.502], [9.318, 7.638, 8.188], [6.838, 5.192, 18.4], [10.202, 5.018, 11.209], [3.184, 9.366, 11.647], [4.136, 10.268, 12.64], [1.518, 2.898, 14.055], [8.778, 4.847, 6.019], [6.984, 10.168, 10.999], [7.301, 9.563, 6.558], [8.658, 9.953, 5.78], [9.143, 6.122, 11.648], [4.096, 7.516, 14.692], [10.303, 7.266, 6.944], [7.193, 2.143, 11.146], [10.142, 0.188, 7.875], [4.367, 7.405, 7.249], [8.11, 2.974, 10.105], [7.586, 9.566, 8.161], [0.325, 8.695, 6.29], [10.347, 1.604, 8.642], [0.586, 2.57, 6.015], [9.322, 3.688, 10.864], [6.732, 8.081, 6.156], [9.23, 9.313, 10.43], [4.376, 7.911, 9.858], [8.736, 9.406, 19.979], [5.237, 6.683, 20.178], [1.738, 8.157, 21.564], [8.56, 5.738, 16.667], [3.479, 1.762, 21.988], [10.484, 0.321, 20.458], [5.23, 4.154, 19.981], [10.484, 5.57, 20.465], [3.406, 4.653, 18.158], [5.239, 8.156, 21.568], [4.561, 7.578, 17.171], [2.559, 9.101, 16.327], [6.985, 0.319, 20.465], [5.647, 9.978, 15.985], [6.983, 1.759, 21.993], [6.942, 0.216, 18.23], [10.487, 9.452, 21.931], [1.735, 6.683, 20.176], [7.02, 7.491, 15.028], [8.91, 4.08, 17.907], [1.734, 1.433, 20.172], [0.469, 0.201, 14.816], [8.731, 2.906, 21.569], [0.036, 6.475, 16.399], [7.089, 8.212, 17.9], [7.615, 2.871, 17.089], [6.605, 1.388, 16.225], [6.1, 5.927, 13.047], [1.731, 2.905, 21.565], [6.99, 9.453, 21.941], [2.071, 6.545, 16.211], [0.215, 4.25, 16.178], [3.486, 7.013, 21.988], [6.176, 2.219, 14.498], [3.597, 10.482, 18.374], [5.203, 3.934, 17.846], [8.753, 9.606, 17.725], [6.022, 4.132, 14.209], [10.483, 1.758, 21.989], [3.485, 5.57, 20.463], [8.736, 6.683, 20.177], [1.827, 0.097, 17.428], [1.488, 3.714, 17.811], [8.734, 1.436, 20.176], [8.145, 6.506, 13.365], [9.904, 6.194, 14.465], [3.489, 9.455, 21.939], [10.488, 7.01, 21.992], [10.356, 2.848, 18.423], [6.802, 6.57, 16.82], [5.242, 9.404, 19.983], [5.235, 1.432, 20.179], [3.955, 4.516, 13.512], [8.738, 8.157, 21.566], [6.984, 5.568, 20.466], [2.059, 1.972, 17.022], [5.381, 9.3, 13.024], [3.484, 0.319, 20.462], [6.974, 4.201, 21.942], [1.741, 9.404, 19.978], [0.109, 5.508, 18.315], [5.231, 2.907, 21.567], [5.656, 4.921, 16.024], [10.468, 0.049, 18.271], [5.292, 9.396, 17.895], [8.725, 4.156, 19.984], [6.989, 7.009, 21.993], [1.731, 4.154, 19.982], [10.12, 3.969, 14.292], [10.477, 4.201, 21.938], [3.48, 4.204, 21.939], [5.041, 2.146, 17.184], [9.836, 8.223, 16.906], [1.788, 1.062, 13.841], [2.588, 3.225, 11.02], [8.017, 4.469, 13.952], [2.408, 3.835, 12.712], [5.681, 8.707, 14.655], [8.459, 0.123, 15.8], [3.434, 0.297, 13.991], [0.623, 4.642, 12.516], [4.303, 6.346, 13.196]]}, "structure_after_r2SCAN": {"cell_angstrom": [10.5, 10.5, 27.0], "elements": "O Si O O Si O O O Si O O O Si Si O O Si O O Si Si Si O O O O O O O Si Si O O Si O Si Si O Si O O O O O O O Si O O Si O Si O Si O Si O O O Si O O O Si O O Si Si O O O O O O Hf O O Hf O Hf O Hf O O Hf O O O O O O Hf O O Hf Hf O O Hf O Hf O O O O O O Hf Hf Hf O Hf O Hf Hf O Hf O O O O Hf O O O Hf Hf O O Hf O O O Hf O O Hf O O O Hf O O O O Ga O O Ga Ga O O O Ga", "tags": "1110100111100111100000000110110111001101000010001111101001101001000010112221222212112121221121211111221121111122211211221122122112221211122212211111111111", "positions_angstrom": [[3.173, 6.493, 11.779], [9.469, 0.362, 14.447], [6.013, 6.214, 8.863], [5.727, 4.44, 7.094], [3.264, 7.281, 15.907], [9.86, 3.636, 5.695], [4.069, 10.345, 7.433], [7.909, 8.093, 12.414], [2.102, 1.58, 10.645], [6.964, 3.907, 9.467], [8.993, -0.136, 12.933], [3.89, 1.062, 5.091], [5.192, 7.603, 5.879], [6.098, 0.914, 10.75], [0.721, 5.15, 9.814], [3.231, 5.724, 8.846], [1.676, 6.198, 9.061], [2.062, 2.992, 5.444], [9.553, 6.292, 5.853], [6.739, 4.906, 8.252], [4.602, 10.347, 5.888], [10.162, 10.208, 6.321], [0.714, 2.523, 7.631], [4.682, 3.587, 5.007], [3.867, 2.398, 7.349], [9.349, 1.958, 14.378], [1.836, 0.784, 11.984], [0.279, 1.008, 5.523], [8.79, 2.042, 8.89], [8.865, 8.992, 8.928], [3.622, 2.554, 5.73], [1.756, 7.601, 9.909], [4.79, 0.816, 11.674], [8.262, 9.486, 11.794], [6.201, 0.14, 6.056], [4.479, 6.776, 8.722], [3.075, 7.836, 10.892], [0.588, 1.501, 10.006], [4.22, 1.172, 8.375], [3.026, 0.978, 9.44], [7.399, 4.626, 5.119], [4.439, 8.884, 5.181], [8.222, 4.952, 7.566], [5.248, 6.187, 5.084], [5.626, 1.188, 9.189], [1.017, 6.368, 7.56], [5.783, 4.693, 5.502], [9.318, 7.638, 8.188], [6.846, 4.845, 18.192], [10.275, 4.894, 11.105], [3.133, 9.161, 11.758], [4.163, 10.107, 12.625], [1.551, 2.711, 13.933], [8.778, 4.847, 6.019], [7.032, 10.112, 10.931], [7.301, 9.563, 6.558], [8.658, 9.953, 5.78], [9.271, 6.057, 11.498], [4.156, 7.204, 14.482], [10.303, 7.266, 6.944], [7.149, 2.104, 11.134], [10.142, 0.188, 7.875], [4.367, 7.405, 7.249], [8.079, 2.922, 10.088], [7.586, 9.566, 8.161], [0.325, 8.695, 6.29], [10.347, 1.604, 8.642], [0.586, 2.57, 6.015], [9.317, 3.6, 10.833], [6.732, 8.081, 6.156], [9.271, 9.252, 10.411], [4.339, 7.907, 9.849], [8.737, 8.995, 19.766], [5.237, 6.272, 19.966], [1.738, 7.746, 21.351], [8.591, 5.345, 16.44], [3.479, 1.351, 21.775], [10.484, -0.09, 20.245], [5.23, 3.743, 19.769], [10.484, 5.159, 20.252], [3.426, 4.27, 17.932], [5.239, 7.746, 21.356], [4.567, 7.206, 16.959], [2.56, 8.723, 16.086], [6.985, -0.092, 20.252], [5.662, 9.631, 15.809], [6.983, 1.348, 21.78], [6.924, -0.154, 18.033], [10.487, 9.042, 21.718], [1.735, 6.272, 19.963], [7.08, 7.183, 14.848], [8.906, 3.7, 17.708], [1.734, 1.022, 19.959], [0.526, -0.04, 14.764], [8.731, 2.495, 21.356], [0.07, 6.14, 16.244], [7.086, 7.842, 17.699], [7.536, 2.522, 16.96], [6.575, 1.042, 16.036], [6.176, 5.659, 12.812], [1.732, 2.494, 21.352], [6.99, 9.042, 21.728], [2.108, 6.173, 15.977], [0.278, 3.949, 15.974], [3.487, 6.602, 21.775], [6.272, 1.915, 14.295], [3.583, 10.086, 18.152], [5.224, 3.563, 17.624], [8.743, 9.248, 17.56], [6.097, 3.815, 13.978], [10.484, 1.347, 21.776], [3.485, 5.159, 20.25], [8.736, 6.273, 19.964], [1.819, -0.28, 17.192], [1.507, 3.33, 17.59], [8.734, 1.025, 19.963], [8.188, 6.285, 13.195], [9.926, 5.93, 14.304], [3.489, 9.044, 21.727], [10.488, 6.6, 21.78], [10.355, 2.47, 18.157], [6.853, 6.198, 16.627], [5.242, 8.993, 19.77], [5.235, 1.021, 19.966], [4.049, 4.232, 13.335], [8.738, 7.746, 21.353], [6.984, 5.158, 20.254], [2.069, 1.594, 16.791], [5.44, 9.168, 12.928], [3.484, -0.092, 20.249], [6.975, 3.79, 21.73], [1.741, 8.993, 19.766], [0.106, 5.137, 18.117], [5.231, 2.496, 21.355], [5.716, 4.574, 15.797], [10.478, -0.333, 18.068], [5.284, 9.011, 17.702], [8.726, 3.745, 19.772], [6.989, 6.598, 21.781], [1.732, 3.743, 19.769], [10.146, 3.733, 14.117], [10.477, 3.79, 21.726], [3.48, 3.793, 21.727], [4.992, 1.789, 16.941], [9.818, 7.869, 16.717], [1.831, 0.88, 13.815], [2.662, 3.064, 10.929], [8.071, 4.219, 13.693], [2.447, 3.644, 12.614], [5.737, 8.38, 14.477], [8.485, -0.172, 15.675], [3.501, 0.185, 13.969], [0.699, 4.473, 12.385], [4.392, 6.046, 13.003]]}, "run_times": ["melt and quench of 2 cells with the learned potential PET-MAD, 64 runs (154 atoms): 1,950 to 4,652 s each on 4 vCPUs (AMD EPYC, Intel Xeon).", "r²SCAN relaxation, 128 runs (154 atoms): 86 to 663 s each on 16 vCPUs (AMD EPYC, Intel Xeon).", "HSE06 single point, 4 runs (154 atoms): 330 to 685 s each on 16 vCPUs (AMD EPYC, Intel Xeon)."]}